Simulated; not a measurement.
{"formula": "Fe6Ni5Pd", "space_group": "Cmmm", "property": "magnetic ground state among collinear orders", "method": {"name": "r²SCAN", "program": "dft", "known_error": "On metals of V to Ni other than oxides and halides in our tests, it told rightly whether a magnet has a net moment or is an antiferromagnet in 82 of 96, made strong magnets' net moments 14% too large on average, and gave moments to 13 of 22 that have no magnetic order. Its competing phases and elements may have used any of our builds. Put on one zero, their energies agreed within 0.13 meV per atom in nine of ten, but about one magnetic run in fifty ended in another state."}, "notes": ["The moments are spins alone, and a site's is that within a sphere whose radius is about 0.4 of its atom's shortest bond.", "A label such as Fe1 counts that element's sites, in the structure's order.", "Moments that are too large can reverse the polarisation's sign, as they do in iron.", "r²SCAN puts the magnetic metals Cr, Fe and Co too low in energy beside many of their compounds, so one that has been made can seem unstable, most of all where that element is among its competing phases.", "In our tests r²SCAN made most magnetic metals' net moments too large, a few by over half. A weak moment can be several times too large, and even a large one may not be real."], "caution": "Some of these results are doubtful; see the notes after them.", "structure": {"cell": {"a": 3.584, "b": 10.786, "c": 7.192}, "sites": [["Fe", "4k", 0, 0, 0.2396], ["Fe", "8n", 0, 0.3305, 0.2448], ["Ni", "2b", 0.5, 0, 0], ["Ni", "4i", 0, 0.1668, 0], ["Ni", "4j", 0, 0.1708, 0.5], ["Pd", "2c", 0.5, 0, 0.5]], "relaxed_in": "r²SCAN", "starting_structure": "a calculated one from the Alexandria database"}, "values": {"magnetic_order": "ferromagnetic", "kind_of_order_is_decided_in_this_method": true, "net_moment_μB_per_formula_unit": 21.01, "magnetisation_T": 1.76, "site_moments_μB": {"Fe1": 3.02, "Fe2": 2.97, "Ni1": 0.8, "Ni2": 0.78, "Ni3": 0.76, "Pd": 0.32}, "spin_polarisation_at_fermi_level_percent": -49, "list_of_orders": [{"order": "parallel spins", "energy_meV_per_magnetic_atom": 0}, {"order": "spins opposed in none of the Fe2–Fe2 pairs at 2.50 Å, none of the Fe1–Fe1 pairs at 3.44 Å and half of the Fe2–Fe2 pairs at 3.66 Å", "energy_meV_per_magnetic_atom": 44}, {"order": "spins opposed in none of the Fe2–Fe2 pairs at 2.50 Å, all of the Fe1–Fe1 pairs at 3.44 Å and none of the Fe2–Fe2 pairs at 3.66 Å", "energy_meV_per_magnetic_atom": 73}, {"order": "spins opposed in all of the Fe2–Fe2 pairs at 2.50 Å, none of the Fe1–Fe1 pairs at 3.44 Å and none of the Fe2–Fe2 pairs at 3.66 Å", "energy_meV_per_magnetic_atom": 132}]}, "ground_state": {"method": "r²SCAN", "program": "dft", "energy_above_hull_meV_per_atom": 15}, "notes_on_the_results": {"notes": ["By their coarse meshes of k-points, the list's energies can be several meV off.", "The polarisation is averaged over about 0.1 eV, and is negative since it favours the minority spin.", "This is the lowest state found from 26 collinear starts. The list's distances and energies, per Fe or Ni atom, are from rougher runs with fewer k-points, on the structure relaxed from parallel spins. With the two compared states relaxed and with the full k-points, the best other state lies 43 meV per Fe or Ni atom higher. The best other state turns over less often than the simplest orders do, as with two layers up and two down, or unevenly, as with one spin in four. Against parallel spins, the lowest of the simplest lies at +134 meV per Fe or Ni atom with the full k-points. The list leaves out further states, from +135 up."]}}